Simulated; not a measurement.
{"formula": "SrReF6", "space_group": "R-3", "property": "band gap", "method": {"name": "HSE06, without phonons or spin–orbit coupling", "program": "dft", "known_error": "In our one test on a magnet of a 4d or 5d metal HSE06's gap was about 2 eV wider than the measured one, and in 44 magnetic insulators of 3d metals it missed by 0.7 eV on average."}, "notes": ["Whether the gap is direct is judged in the zone of the magnetic cell, which is twice as large as the crystal's primitive cell and folds its bands.", "Excitations within a partly filled d shell can absorb light far below this gap.", "Spin–orbit coupling, which is left out, may change this gap.", "The remaining notes are on the crystal's structure and ground state.", "The magnetic orders were compared without spin–orbit coupling, which is strong on Re, and can change which is lowest.", "r²SCAN can choose the wrong magnetic order, or give one to a crystal that really has none."], "caution": "The crystal's structure or ground state is in some doubt; see the notes after the results.", "structure": {"cell": {"a": 5.548, "c": 15.622}, "sites": [["Sr", "3a", 0, 0, 0], ["Re", "3b", 0, 0, 0.5], ["F", "18f", 0.0143, 0.2918, 0.5741]], "relaxed_in": "r²SCAN", "starting_structure": "a calculated one from the Alexandria database"}, "values": {"band_gap_eV": 4.25, "gap_type": "direct", "least_direct_gap_eV": 4.25, "band_gap_with_spin_orbit_eV": null}, "ground_state": {"method": "r²SCAN", "program": "dft", "energy_above_hull_meV_per_atom": 0, "band_gap_eV": 2.76, "band_gap_with_spin_orbit_eV": 2.37, "magnetic_order": "antiferromagnetic", "kind_of_order_is_decided_in_this_method": false}, "notes_on_the_results": {"notes": ["HSE06 with spin–orbit coupling isn't set up here for magnets. The change that the coupling makes in r²SCAN would leave a gap of 3.86 eV, but what it does to this partly filled shell there needn't hold in HSE06.", "The remaining notes are on the crystal's structure and ground state.", "The magnetic order is undecided, since the lowest states are too close to rank with confidence.", "The gap depends on the order: in r²SCAN and on the same k-points, another state, with a net moment of 3.0 μB per formula unit, has a gap that is 0.07 eV narrower."]}, "run_times": {"this_property": ["HSE06 single point with band energies (16 atoms, 32 k-points, bands at 1 k-point, spin-polarised): 39 s on 16 vCPUs (Intel Xeon)."]}}